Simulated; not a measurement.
{"formula": "TiRu", "space_group": "Pm-3m", "property": "relaxed structure and ground state", "method": {"name": "r²SCAN", "program": "ABINIT 10.8.3", "in_general": "The crystal is relaxed with density functional theory in ABINIT, a plane-wave PAW code, using r²SCAN, a meta-GGA functional, with spin. DFT starts from a learned potential's guess (PET-MAD or PET-OMat) where that lies near the starting structure, and from the starting structure too where the guess goes far. A few collinear magnetic orders are tried wherever a moment survives, and the relaxation keeps the starting symmetry unless such an order lowers it. All this is at 0 K, for perfectly ordered crystals, without zero-point energy, spin–orbit coupling, a Hubbard U or long-range dispersion forces. ABINIT's PAW files are the JTH set, which was made with PBE."}, "structure": {"cell": {"a": 3.072}, "sites": [["Ti", "1a", 0, 0, 0], ["Ru", "1b", 0.5, 0.5, 0.5]], "relaxed_in": "r²SCAN", "starting_structure": "a measured one from the Crystallography Open Database", "before_relaxation": {"space_group": "Pm-3m", "cell": {"a": 3.07}, "sites": [["Ti", "1a", 0, 0, 0], ["Ru", "1b", 0.5, 0.5, 0.5]]}}, "values": {"volume_Å3_per_atom": 14.5, "density_g_per_cm3": 8.53, "formation_energy_eV_per_atom": -0.833, "band_gap_eV": 0.0, "magnetic_order": "none"}, "measured": ["Measured at an unlisted temperature: a = 3.070 Å (Russian Metallurgy, page 155, 1973; COD 1537946). The relaxed volume is 0.2% larger."], "notes_on_the_results": {"notes": ["Relaxed TiRu: space group Pm-3m, 2 atoms in the primitive cell, 14.50 Å³ per atom, 8.53 g/cm³", "Neighbours: Ti has 8 Ru at 2.66 Å and 6 Ti at 3.07 Å. Ru has 8 Ti at 2.66 Å and 6 Ru at 3.07 Å.", "Formation energy: −0.833 eV per atom, from ω-Ti (space group P6/mmm, lower in r²SCAN than its usual form) and hcp Ru (space group P6_3/mmc).", "Magnetism: no moments. No lower state came from starting with parallel spins.", "Band gap (r²SCAN): none, so it is a metal. Its electrons could fill whole bands, but these overlap the next by at least 1.71 eV. The density of states at the Fermi level, averaged over about 0.1 eV, is 0.23 per eV per atom."]}, "run_times": {"this_calculation": ["ABINIT, r²SCAN single point, 3 runs (2 atoms, light settings): from 33 s (1,372 k-points) to 1.8 min (1,372 k-points, spin-polarised) on 16 vCPUs (AMD EPYC), summing to 3.7 min.", "The learned potential PET-OMat, finite-difference Hessian to precondition DFT's relaxation, 2 runs (2 atoms): 12 to 14 s each on 4 vCPUs (AMD EPYC).", "ABINIT, r²SCAN relaxation, 2 runs (2 atoms, 2 steps): 87 s (3,456 k-points) and 2.6 min (1,458 k-points) on 16 vCPUs (AMD EPYC).", "ABINIT, r²SCAN single point with band energies (2 atoms, 1,458 k-points, bands at 140 k-points): 67 s on 16 vCPUs (AMD EPYC).", "Together these used 2.4 vCPU-hours."]}}